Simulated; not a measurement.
{"formula": "LuCu6O8", "space_group": "Fm-3m", "property": "orbital make-up of the electronic states", "method": {"name": "r²SCAN, with Löwdin's projections of the states", "program": "our DFT code", "known_error": "In our tests on 61 crystals, our DFT code and VASP agreed within 0.05 eV on a centre and 1 point on a share nine times in ten, but another choice of orbitals often changes a share by 10 to 60% of itself, and typically moves a centre by 0.1 eV, or by 0.3 for an early metal's d and 0.7 for a metal's p."}, "notes": ["Our DFT code projects the states on free atoms' orbitals, made orthogonal by Löwdin's method, and our own script averages over energy, so counts and shares are approximate.", "A shell's centre is the mean energy of the middle 80% of its filled states, over all its element's atoms, and its marks are the means around their 10% and 90% points. Its count includes its share of the bonds, so a formally empty shell has one too.", "What a shell has below the lowest energy that is counted, as in the 2s bands of N, O and F, is left out, so its count can be short.", "Energies are from the Fermi level, and states are counted down to −12 eV. A shell may have gaps between its marks, so its centre is a mean and needn't be a level. Weight in a distant band can pull a mark far out, and the centre too.", "Densities of states are of both spins, and are converged to about 5%, except beside narrow peaks and in dips. Those at the Fermi level are averaged over about 0.1 eV, so beside a steep edge they take in its tail.", "The rest of the states lies in shells that aren't named, such as most elements' outer s, or in no orbital, as between the atoms. Most metals' empty p shells aren't projected on, so their neighbours' counts and shares take in part of that weight.", "The d shell of Lu is wide enough to take in part of the neighbours' states, so its weight in the filled states and at the Fermi level can be too high.", "r²SCAN puts Lu's filled 4f levels too high, so their centre is too shallow.", "These states are calculated without spin–orbit coupling, which would split Lu 4f.", "The remaining notes are on the crystal's structure and ground state.", "Without a U, r²SCAN can turn an insulating oxide or halide with moments into a metal.", "r²SCAN can give a metal moments that are too large, or that the real one lacks, and can choose the wrong order."], "caution": "The crystal's structure or ground state is in some doubt; see the notes after the results.", "structure": {"cell": {"a": 9.185}, "sites": [["Lu", "4a", 0, 0, 0], ["Cu", "24d", 0, 0.25, 0.25], ["O", "32f", 0.1432, 0.1432, 0.1432]], "relaxed_in": "r²SCAN", "starting_structure": "a calculated one, made by putting other elements into a structure from the Materials Project or the Crystallography Open Database and relaxing it with the learned potential PET-OMat"}, "values": {"filled_shells": {"Lu 5d": {"electrons_per_atom": 1.2, "centre_eV": -4.72, "lower_mark_eV": -6.8, "upper_mark_eV": -1.8}, "Lu 4f": {"electrons_per_atom": 14.0, "centre_eV": -2.52, "lower_mark_eV": -2.9, "upper_mark_eV": -2.0}, "Cu 3d": {"electrons_per_atom": 9.2, "centre_eV": -3.04, "lower_mark_eV": -5.6, "upper_mark_eV": -1.6}, "O 2p": {"electrons_per_atom": 5.1, "centre_eV": -4.15, "lower_mark_eV": -6.5, "upper_mark_eV": -1.3}}, "states_at_the_fermi_level_per_eV_per_atom": 0.094, "mean_states_per_eV_per_atom_in_ranges_from_the_fermi_level": {"−1.5 to 0 eV": 0.43, "−0.3 to 0 eV": 0.3, "0 to 0.3 eV": 0.074, "0 to 1.5 eV": 0.24}, "shares_at_the_fermi_level_percent": {"O 2p": 49, "Cu 3d": 43, "the rest": 7}, "states_at_the_fermi_level_per_eV_per_atom_of_its_element": {"Lu 5d": 0.005, "Lu 4f": 0.003, "Cu 3d": 0.1, "O 2p": 0.087}}, "ground_state": {"method": "r²SCAN", "program": "our DFT code", "energy_above_hull_meV_per_atom": 44, "magnetic_order": "ferrimagnetic"}, "notes_on_the_results": {"notes": ["Within 1.5 eV of the Fermi level the density of states, per eV and atom and averaged over about 0.1 eV, is highest (0.97) at −1.35 eV. Within 1.5 eV of the Fermi level it is lowest (0.071) at +0.15 eV.", "The remaining notes are on the crystal's structure and ground state.", "In its magnetic order, a distortion strains the crystal by up to 0.4% and shifts atoms by up to 0.02 Å, which is averaged out in the structure that is given."]}, "run_times": {"this_property": ["Our DFT code, r²SCAN single point with density of states (15 atoms, 8×8×8 k-mesh, 14×14×14 k-mesh for the density of states, spin-polarised): 80 s on 16 vCPUs (AMD EPYC)."]}}